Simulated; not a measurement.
{"formula": "Ag4HgSi2S7", "space_group": "Cc", "property": "relaxed structure and formation energy", "method": {"name": "r²SCAN", "program": "dft", "known_error": "On compounds other than oxides and halides in our tests, it missed measured formation enthalpies by 0.06 eV per atom and volumes by 1.6% on average. Its competing phases and elements may have used any of our builds. Put on one zero, their energies agreed within 0.13 meV per atom in nine of ten, but about one magnetic run in fifty ended in another state."}, "notes": ["A learned potential took the relaxation's first steps, and DFT finished it. No distortion of lower symmetry was looked for, except any that an order of spins or orbitals brings, so the crystal may be unstable against one.", "The values with spin–orbit coupling rest on a further run, with no atom moved. All the others leave it out.", "The hull is built from a list of measured and predicted phases of these elements, in the same method. Most of those were relaxed by a learned potential and then loosely by DFT, which in a few left the potential's cell as it was.", "In our tests the cohesive energies of 22 transition metals missed by 0.4 eV per atom on average, and a compound carries its elements' errors in proportion.", "A label such as Ag1 counts that element's sites, in the structure's order.", "Our list of phases has no other structure of this formula, so none was compared.", "r²SCAN puts Cu's and Ag's filled d levels too high, so such a compound's gap is typically 0.6 to 1.1 eV too narrow, and can close."], "values": {"formation_energy_eV_per_atom": -0.442, "energy_above_hull_meV_per_atom": 3, "cohesive_energy_eV_per_atom": 3.44, "band_gap_eV": 1.33, "gap_is_direct": false, "least_direct_gap_eV": 1.61, "density_g_per_cm3": 4.96, "volume_Å3_per_atom": 21.81, "magnetic_order": "none", "formation_energy_with_spin_orbit_eV_per_atom": -0.442, "band_gap_with_spin_orbit_eV": 1.33, "least_direct_gap_with_spin_orbit_eV": 1.6, "dimensions_of_bonding": 3, "is_polar": true, "nearest_neighbours_Å": {"Si–S": 2.09, "Ag–S": 2.48, "Hg–S": 2.49}, "neighbours": {"Ag1": "4 S (2 at 2.54, 1 at 2.64 and 1 at 2.72 Å) and 1 Ag at 3.09 Å [AgS₄ tetrahedron, angles 100 to 125°]", "Ag2": "4 S at 2.48 to 2.72 Å and 1 Ag at 3.09 Å [AgS₄, with angles of 89 to 121°]", "Ag3 and Ag4": "4 S at 2.51 to 2.63 Å [AgS₄, with angles of 98 to 128°]", "Hg": "4 S at 2.49 to 2.82 Å [HgS₄, with angles of 88 to 120°]", "Si1 and Si2": "4 S at 2.09 to 2.24 Å [SiS₄ tetrahedron, angles 102 to 115°]", "S1, S5 and S6": "1 Si at 2.13 to 2.15 Å, 1 Hg at 2.49 to 2.58 Å and 2 Ag at 2.54 to 2.72 Å", "S2 and S3": "1 Si at 2.09 to 2.10 Å and 3 Ag at 2.48 to 2.57 Å", "S4": "2 Si at 2.21 and 2.24 Å (116° apart) and 2 Ag at 2.56 and 2.63 Å", "S7": "1 Si at 2.10 Å, 2 Ag at 2.54 Å and 1 Hg at 2.82 Å"}, "shortest_distances_of_other_pairs_Å": {"Ag–Si": 3.67, "Hg–Si": 3.71, "Ag–Hg": 3.77, "Si–Si": 3.78}, "lowest_mixture_of_other_formulas": [{"formula": "Ag2HgSiS4", "space_group": "Pmn2_1", "share_of_atoms": 0.571, "formation_energy_eV_per_atom": -0.425, "structure_is_by_analogy": true}, {"formula": "Ag10Si3S11", "space_group": "P-1", "share_of_atoms": 0.343, "formation_energy_eV_per_atom": -0.4, "structure_is_from": "the Materials Project"}, {"formula": "SiS2", "space_group": "Ibam", "share_of_atoms": 0.086, "formation_energy_eV_per_atom": -0.759, "structure_is_from": "the Materials Project"}], "energy_above_that_mixture_meV_per_atom": 3}, "structure": {"cell": {"a": 17.298, "b": 6.697, "c": 10.551, "beta": 92.41}, "sites": [["Ag", "4a", 0, 0.0954, 0], ["Ag", "4a", 0.0646, 0.2739, 0.3649], ["Ag", "4a", 0.2174, 0.3046, 0.0668], ["Ag", "4a", 0.2758, 0.1708, 0.4532], ["Hg", "4a", 0.4316, 0.1592, 0.1908], ["Si", "4a", 0.1395, 0.1824, 0.7101], ["Si", "4a", 0.3482, 0.3282, 0.7813], ["S", "4a", 0.0545, 0.3259, 0.8217], ["S", "4a", 0.1091, 0.1144, 0.1686], ["S", "4a", 0.1616, 0.3414, 0.5456], ["S", "4a", 0.2436, 0.1739, 0.8443], ["S", "4a", 0.316, 0.3674, 0.2509], ["S", "4a", 0.3888, 0.1913, 0.6142], ["S", "4a", 0.4277, 0.2799, 0.9348]], "relaxed_in": "r²SCAN", "before_relaxation": {"source": "a guess, made by putting other elements into another crystal's structure, and relaxing or resizing it with learned potentials", "space_group": "Cc", "cell": {"a": 17.291, "b": 6.737, "c": 10.543, "beta": 92.5}, "sites": [["Ag", "4a", 0, 0.0969, 0], ["Ag", "4a", 0.06, 0.2704, 0.3725], ["Ag", "4a", 0.2125, 0.3015, 0.0746], ["Ag", "4a", 0.2725, 0.1705, 0.4623], ["Hg", "4a", 0.4249, 0.1572, 0.2009], ["Si", "4a", 0.1356, 0.1843, 0.717], ["Si", "4a", 0.3443, 0.3293, 0.7897], ["S", "4a", 0.0508, 0.3308, 0.8274], ["S", "4a", 0.105, 0.1112, 0.1772], ["S", "4a", 0.1585, 0.3419, 0.5529], ["S", "4a", 0.2401, 0.1726, 0.8514], ["S", "4a", 0.3107, 0.3682, 0.2594], ["S", "4a", 0.3863, 0.1938, 0.6229], ["S", "4a", 0.4236, 0.2848, 0.9447]]}}, "notes_on_the_results": {"notes": ["Through its 4 S, each Ag shares corners with 5 to 6 Ag (Ag–S–Ag 75 to 119°), 1 to 3 Hg and 4 to 5 Si. Through its 4 S, Hg shares corners with 8 Ag and 4 Si. Through its 4 S, Si1 shares corners with 10 Ag, 1 Hg and 1 Si (Si–S–Si 116°). Through its 4 S, Si2 shares corners with 8 Ag, 3 Hg and 1 Si (Si–S–Si 116°).", "The formation energy is relative to fcc Ag, solid Hg, diamond Si and orthorhombic S₈.", "No moments survive from a start with parallel spins.", "The band gap is indirect, from a point near k = (0.08, 0.55, 0.02) to Γ. The least direct gap lies at Γ. Here k is in the reciprocal axes of the conventional cell."]}, "run_times": {"relaxation_and_ground_state": ["The learned potential PET-MAD, first guess at the structure, which DFT may not use (28 atoms): 14 s on 4 vCPUs (AMD EPYC).", "r²SCAN single point, 2 runs (28 atoms): 24 s (24 k-points, spin-polarised) and 26 s (72 k-points) on 16 vCPUs (AMD EPYC).", "r²SCAN single point (28 atoms, 12 k-points): 21 s on 4 vCPUs (AMD EPYC).", "r²SCAN relaxation (28 atoms, 24 k-points, 7 steps): 35 s on 16 vCPUs (AMD EPYC).", "r²SCAN single point with band energies, 3 runs (28 atoms, 24 k-points): from 19 s (bands at 15 k-points) to 31 s (bands at 47 k-points) on 16 vCPUs (AMD EPYC), summing to 76 s.", "r²SCAN+SOC single point with band energies (28 atoms, 12 k-points, bands at 12 k-points): 44 s on 16 vCPUs (AMD EPYC).", "Together these used 57 vCPU-minutes."]}}